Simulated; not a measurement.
{"property": "capture of carriers at a defect's level", "host": "polar orthorhombic HfO₂", "formula": "HfO2", "space_group": "Pca2_1", "defect": "Ta on a site of Hf", "symbol": "Ta_Hf", "level": "(-1/-2)", "series": ["Capture at the levels of Ta_Hf in polar orthorhombic HfO₂", "Capture at the (-1/-2) level of Ta_Hf in polar orthorhombic HfO₂, alone and with a neighbouring defect", "Capture at the (-1/-2) level of defects on a site of Hf in polar orthorhombic HfO₂", "Capture at the (-1/-2) level of Ta on a cation's site, in several hosts"], "method": "Every value is calculated by DFT, and not measured, in our plane-wave PAW DFT code. Each is under its method's name: the screened hybrid HSE06; DD-r²SCAN, which is r²SCAN with a share of 1/ε∞ = 0.212 of unscreened exact exchange; the middle-range hybrid HISS; or plain r²SCAN, whose gap is too narrow. The cell has 144 sites, on r²SCAN's lattice, with one mean-value k-point and smooth cutoffs centred on 510 eV (HSE06 and HISS) and 540 eV (DD-r²SCAN and r²SCAN). Each charge's start came from a search of many sites, shapes and spins in r²SCAN and HSE06, on an earlier build. HSE06 relaxed those starts. To find two states that a downhill path joins, one charge's structure is then given the other charge and relaxed. Each method relaxed both states at those spins, and followed each along the line through the minima, with closed shells kept unpolarised. Lower electronic states were searched for at both minima's structures, and not at the other points. The points take a looser SCF tolerance than the default, which moved a test's energy by under 0.2 meV. Where the carrier leaves its orbital on the defect, the difference of the two curves is extended as a straight line. Levels have Kumagai and Oba's correction (Phys. Rev. B 89, 195205), and count from that method's own band edges. The ions beyond the cell are added, as a second vibration that a point charge displaces, to the relaxation energies, Huang–Rhys factors, light, barriers and cross-sections. Cross-sections follow Alkauskas, Yan and Van de Walle (Phys. Rev. B 90, 075202), on each method's anharmonic curves. All take HSE06's electron–phonon coupling with the bands within 26 meV of the edge, uncorrected for the cell's charge, and a point charge's Sommerfeld factor at HSE06's harmonic mean mass. That analysis is by our own code. There is no spin–orbit coupling, dispersion term, vibrational entropy or narrowing of the gap by vibrations.", "lab_check": {"result": "This kind missed most of the marks that were set before it was compared with measurements. Only its levels passed. The figures are HSE06's, mostly for Si, Ge and GaN, and no gate oxide or silicon nitride was checked.", "levels": "Passed in HSE06 and DD-r²SCAN, and missed in the other two. 55 of 57 were found, and missed by 0.13 eV on average (10% of the gap), and by up to 0.67. DD-r²SCAN's missed by 0.13, HISS's by 0.18 and r²SCAN's by 0.28. Differences within a host missed by 0.14 eV, which is 90% of their mean size, though those over 0.2 eV had the right sign in 93% of pairs. The only three in oxides (Ga₂O₃ and ZnO) were all about 0.4 eV too shallow (34 to 71% of their depth). HSE06's gaps of GaN and AlN are 8% too narrow, and the other hybrids' 5 to 16% too wide. Oxides' gaps may be further off.", "relaxation_energies": "Missed. 20 were too large by 0.17 eV on average (53% of the measured mean), as an offset and not a factor, and the other hybrids' were larger still. In GaN about 0.07 eV of that comes from how the measured ones are defined. Changes within a host were good to 28%, and those over 0.1 eV had the right sign in 96% of pairs. Ten phonon energies were 37% too low, largely as they leave out the ions beyond the cell.", "light": "Missed. All 16 energies were too low, by 0.45 eV on average (17%; DD-r²SCAN's missed by 12% and HISS's by 11%) and by up to 1.3 in ZnO, though changes over 0.2 eV within a host all had the right sign. Ten widths in GaN were within 11% on average, but their order was unreliable.", "cross_sections": "Missed badly. 30 of 44 got a value. The 16 that release under three times their relaxation energy were off by a median factor of 10, and by up to 10⁵. The other 14 were off by a median factor of about 6,000, and by up to 10¹⁰ or more, nearly all too low, as were all 7 at attractive centres.", "barriers": "Missed. The cross-sections' own had a value for only 11, which missed by 0.02 eV on average, or as much as their size. Of the 16 classical barriers on the curves, 8 were under 0.1 eV, and the rest were 0.12 to 2.3 eV. So a high barrier or a small cross-section here doesn't show that the real capture is slow."}, "known_error": "A random sample, of 69 levels of 25 defects, was repeated in HSE06 in a cell about twice as large, at one k-point. In gaps over 2 eV the levels moved by 0.3% of the gap on average, the relaxation energies by 1.5% of their mean and the barriers by 5% of theirs. In narrower gaps those were 1.3%, 7% and 27%, the last mostly in a few cases. Cross-sections typically moved under twofold, but at worst by over 10⁵ (in Ge). By the later, fuller set of those repeats, about one in nine distances between the minima, and one in seven Huang–Rhys factors, moved by 10% or more. Searching 26 crossings in all coordinates changed their barriers by about 20% of their mean, and lowered 5 by over 0.1 eV. In a small cell, VASP's HSE06 repeated 172 sums of the two relaxation energies to 0.3% of their mean in the wider gaps, and to 0.5% in the narrower. In one more it ended in another electronic state, and was 55% higher. A barrier that rests on an extended curve is rough. Searching 61 defects again, with three times the random moves, found a lower state at 7 of their 183 stable charges (4%).", "definitions": "Q is the mass-weighted distance along the straight line from the higher charge's minimum (x = 0) to the lower's (x = 1). A charge's relaxation energy is its energy at the other's structure above its own minimum. Its phonon energy is from the cell's curvature along Q about that minimum, and its Huang–Rhys factor counts the phonons in its relaxation. A barrier on the curves is the least classical energy at which the two states meet, with the carrier at its band's edge. Tunnelling or a crossing off the line can make a real activation energy far lower, and a repulsive centre's field adds to it. Marcus's is (released − λ)²/4λ, for the mean relaxation energy λ, where the two are within twofold. A capture is inverted if it releases more than the final charge's relaxation energy. Light's energies are vertical ones, between the level and that band's edge. They're given where they lie in the gap and both charges keep the carrier on the defect, and don't show that it glows. A width is at half height, for a Gaussian. It takes one vibration along the line for all those in the cell, and so is narrower than they would give wherever soft and stiff ones both take part. A cross-section is for direct capture by many phonons alone, into one final structure, and is the coefficient over √(3kT/m), with the density-of-states mass. It leaves out capture through excited or hydrogen-like states, other vibrations, Auger capture and light, so a real one can be far larger. The carrier is taken to be in its band, though many oxides trap holes by themselves. A host's atom between the sites, with an empty site beside it, has sometimes just swung aside by about 1 Å, with its bonds whole. A small v is a vacancy.", "notes_with_values_in_HSE06_unless_they_name_another_method": ["Some of these results are doubtful; see the notes after them."], "band_gap_eV": {"HSE06": 6.09, "DD-r²SCAN": 6.88, "HISS": 6.97, "r²SCAN": 4.94}, "level_above_valence_band_eV": {"HSE06": 5.41, "DD-r²SCAN": 5.97, "HISS": 6.33, "r²SCAN": 4.56}, "distance_between_the_minima_u½Å": {"HSE06": 8.93, "DD-r²SCAN": 8.91, "HISS": 8.72, "r²SCAN": 9.02}, "longest_move_of_an_atom_Å": {"HSE06": 0.57, "DD-r²SCAN": 0.57, "HISS": 0.57, "r²SCAN": 0.57}, "part_of_each_relaxation_energy_from_ions_beyond_the_cell_eV": 0.29, "states": [{"charge": -1, "net_spin_μB": 2, "structure_in_HSE06": "One Ta lies on a 7-fold site of Hf, with 7 O at 2.11 to 2.30 Å.", "relaxation_energy_eV": {"HSE06": 1.75, "DD-r²SCAN": 1.86, "HISS": 1.97, "r²SCAN": 1.67}, "phonon_energy_meV": {"HSE06": 22, "DD-r²SCAN": 22, "HISS": 23, "r²SCAN": 21}, "Huang_Rhys_factor": {"HSE06": 71.0, "DD-r²SCAN": 75.0, "HISS": 78.0, "r²SCAN": 68.0}}, {"charge": -2, "net_spin_μB": 1, "structure_in_HSE06": "One Ta lies 0.49 Å from a 7-fold site of Hf, with 6 O at 2.05 to 2.36 Å. Of the host's other atoms, these have drawn together: Hf–O from 3.25 to 2.48 Å.", "relaxation_is_a_rough_one_from_an_extended_curve_in": "HSE06, DD-r²SCAN, HISS and r²SCAN", "relaxation_energy_eV": {"HSE06": 2.09, "DD-r²SCAN": 1.47, "HISS": 1.5, "r²SCAN": 1.85}, "phonon_energy_meV": {"HSE06": 23, "DD-r²SCAN": 23, "HISS": 23, "r²SCAN": 22}, "Huang_Rhys_factor": {"HSE06": 83.0, "DD-r²SCAN": 55.0, "HISS": 56.0, "r²SCAN": 75.0}}], "electron_capture": {"reaction": "Ta_Hf(-1) + e⁻ → Ta_Hf(-2)", "centre": "repulsive", "energy_released_eV": {"HSE06": 0.68, "DD-r²SCAN": 0.9, "HISS": 0.64, "r²SCAN": 0.37}, "barrier_rests_on_an_extended_curve_in": "HSE06, DD-r²SCAN, HISS and r²SCAN", "barrier_on_the_curves_eV": {"HSE06": "0.3 to 0.5, by where the extension begins", "DD-r²SCAN": "0.2 to 0.3, by where the extension begins"}, "Marcus's_barrier_eV": {"HSE06": 0.2, "DD-r²SCAN": 0.09, "HISS": 0.17, "r²SCAN": 0.27}, "absorbed_light_that_frees_the_carrier_eV": {"HSE06": 2.43, "DD-r²SCAN": 2.76, "HISS": 2.61, "r²SCAN": 2.05}, "direct_multiphonon_cross_section_at_300_K_cm²": {"HISS": 5.7e-21, "r²SCAN": "under 1e-24"}, "in_HSE06": {"coupling_eV_per_u½Å": 0.016, "coupling_taken_at": "Ta_Hf(-2)", "Sommerfeld_factor_at_300_K": 0.011}}, "hole_capture": {"reaction": "Ta_Hf(-2) + h⁺ → Ta_Hf(-1)", "centre": "attractive", "energy_released_eV": {"HSE06": 5.41, "DD-r²SCAN": 5.97, "HISS": 6.33, "r²SCAN": 4.56}, "barrier_on_the_curves_eV": {"HSE06": "over 2.5", "DD-r²SCAN": "over 2.5", "HISS": "over 2.5", "r²SCAN": "over 2.5"}, "Marcus's_barrier_eV": {"HSE06": 1.59, "DD-r²SCAN": "over 2.5", "HISS": "over 2.5", "r²SCAN": 1.12}, "emitted_light_eV": {"HSE06": 3.65, "DD-r²SCAN": 4.11, "HISS": 4.36, "r²SCAN": 2.89}, "its_width_at_0_K_eV": {"HSE06": 0.46, "DD-r²SCAN": 0.47, "HISS": 0.48, "r²SCAN": 0.45}, "doubts_on_the_cross_section": "In HSE06 the capture releases over three times its relaxation energy, where one vibration gives far too little, and other routes usually take over. The coupling along the line is very weak, as it is where symmetry forbids it, so other vibrations, or a band just past the edge, may carry the capture. An attractive centre often captures much faster through its hydrogen-like states.", "direct_multiphonon_cross_section_at_300_K_cm²": {"HSE06": "under 1e-24", "DD-r²SCAN": "under 1e-24", "HISS": "under 1e-24", "r²SCAN": "under 1e-24"}, "in_HSE06": {"coupling_eV_per_u½Å": 0.0019, "coupling_taken_at": "Ta_Hf(-2)", "Sommerfeld_factor_at_300_K": 21.0}}, "agreement_between_methods": {"the_level_lies": {"in the gap's upper half": "HSE06, DD-r²SCAN, HISS and r²SCAN"}, "the_lower_barrier_on_the_curves_is": {"the electron's": "HISS and r²SCAN"}, "the_electron's_capture_is": {"not inverted": "HSE06, DD-r²SCAN, HISS and r²SCAN"}, "the_hole's_capture_is": {"inverted": "HSE06, DD-r²SCAN, HISS and r²SCAN"}, "range_of_λ_among_the_hybrids_as_percent_of_its_mean": 14}, "atoms_in_HSE06": {"orbital_that_takes_the_carrier": "By Löwdin's projections at x = 0.6 and one k-point, which can make like atoms differ, it has 32% on Ta1 (mostly d), 23% on Hf1 (mostly d) and 11% on Hf4 (mostly d), and 4% on the half of the atoms that is furthest from the defect.", "bonds_and_near_distances_that_change_most_Å_from_-1_to_-2": ["Hf2–O4 3.155 → 2.484", "O7–Ta1 2.305 → 2.927", "Hf4–O9 2.137 → 2.386", "O3–Ta1 2.162 → 2.360", "O8–Hf4 2.256 → 2.434", "O10–Hf4 2.242 → 2.333"], "columns": "atom | place at x = 0, in Å from the defect's middle | move to x = 1, in Å | moments at x = 0 and 1, in μB | Bader charges likewise", "nearest_atoms": ["Ta1 | 0.00 0.00 0.00 | 0.34 -0.26 0.15 | 1.36 0.64 | 2.24 1.92", "O1 | -0.94 -1.74 -0.74 | 0.04 0.04 0.13 | 0.04 0.03 | -1.38 -1.37", "O2 | 0.51 -1.03 1.78 | -0.18 0.12 0.34 | 0.02 0.03 | -1.38 -1.37", "O3 | -1.49 0.93 1.26 | 0.05 -0.04 -0.08 | 0.04 0.01 | -1.40 -1.38", "O4 | 1.71 -1.07 -0.80 | -0.22 -0.25 -0.46 | 0.05 0.04 | -1.38 -1.38", "O5 | 1.07 1.40 -1.28 | -0.04 -0.19 0.02 | 0.05 0.02 | -1.41 -1.41", "O6 | 1.17 1.39 1.29 | -0.03 0.02 -0.01 | 0.04 0.02 | -1.40 -1.40", "O7 | -1.63 0.97 -1.30 | -0.11 0.10 -0.10 | 0.03 0.00 | -1.39 -1.36", "Hf1 | 2.22 -0.03 2.50 | -0.01 -0.01 -0.04 | 0.03 0.01 | 2.76 2.58", "Hf2 | -0.39 -2.69 -2.51 | 0.11 0.09 0.06 | 0.02 0.01 | 2.77 2.78", "Hf3 | -0.39 -2.71 2.51 | -0.05 -0.04 0.06 | 0.01 0.01 | 2.77 2.76", "Hf4 | 2.57 -2.72 -0.03 | -0.09 0.22 0.13 | 0.02 0.09 | 2.77 2.56", "O8 | 1.00 -3.73 -1.29 | -0.05 -0.08 0.02 | 0.00 0.00 | -1.40 -1.38", "O9 | 3.62 -4.08 -1.29 | 0.00 0.03 -0.02 | 0.00 0.00 | -1.40 -1.41", "O10 | 3.82 -4.09 1.24 | -0.03 0.02 -0.01 | 0.00 0.00 | -1.40 -1.40", "Hf5 | 4.86 -2.71 2.50 | 0.02 -0.01 0.00 | 0.00 0.00 | 2.78 2.76"]}, "curves_in_HSE06": {"columns": "x | Q in u½Å | the cell's energy in eV above its own minimum, of Ta_Hf(-1) | of Ta_Hf(-2). Brackets mark a point that the curve leaves out, as one charge's electrons are changing their state there or before it, and a dash one that wasn't obtained.", "points": ["-0.64 | -5.69 | 2.626 | –", "-0.48 | -4.33 | 1.421 | –", "-0.33 | -2.96 | 0.619 | (1.459)", "-0.21 | -1.84 | 0.224 | (1.073)", "0.00 | 0.00 | 0.000 | (0.853)", "0.20 | 1.79 | 0.151 | (0.901)", "0.40 | 3.57 | 0.426 | (0.862)", "0.60 | 5.36 | 0.633 | 0.555", "0.80 | 7.14 | 0.921 | 0.169", "1.00 | 8.93 | 1.462 | 0.000", "1.19 | 10.62 | 2.310 | 0.194", "1.33 | 11.85 | 3.186 | 0.622", "1.48 | 13.20 | 4.439 | 1.422", "1.63 | 14.54 | 6.043 | 2.625"]}, "host_crystal": {"primitive_cell_Å": ["0.0000 5.0301 0.0000", "0.0000 0.0000 5.0588", "5.2461 0.0000 0.0000"], "supercell_matrix": [[-2, 1, -1], [1, -2, -1], [-1, -2, 1]], "nearest_image_Å": 12.4, "means_over_directions_in_r²SCAN": {"optical_permittivity": 4.71, "static_permittivity": 21.6, "mean_longitudinal_optical_phonon_meV": 81}, "masses_of_one_band_and_valley_in_HSE06": {"electron": {"density_of_states": 1.9, "harmonic_mean": 1.8}, "hole": {"density_of_states": 3.5, "harmonic_mean": 1.9}}}, "notes_on_the_results": {"notes_with_values_in_HSE06_unless_they_name_another_method": ["Ta_Hf(-2) is never the lowest charge (a negative U), by at least 0.07 eV: -1 and -3 are equal at 5.34 eV from the valence band's edge.", "In HSE06 and r²SCAN the curves leave out one or more points at or between the minima, from where the energy or slope breaks from their trend, so barriers beyond that are less sure.", "In r²SCAN the bound on the hole's barrier holds only on this straight line. Two parabolas with the mean relaxation energy would cross at under half that height, so a bent path may be far lower."]}, "run_times": ["HSE06 relaxation and search for lower electronic states in our DFT code, 3 runs (144 atoms): 30 to 61 s each on one H100.", "HSE06 in our DFT code: both charges' relaxations, the points of both curves, and the searches for lower electronic states (144 atoms): 315 s on one H100.", "HSE06 relaxation of the perfect supercell, and band edges in the primitive cell, in our DFT code (144 atoms): 20 s on one H200.", "HSE06 electron–phonon couplings with the band edges in our DFT code (144 atoms): 160 s on one H100.", "DD-r²SCAN in our DFT code: both charges' relaxations, the points of both curves, and the searches for lower electronic states (144 atoms): 400 s on one H100.", "DD-r²SCAN relaxation of the perfect supercell, and band edges in the primitive cell, in our DFT code (144 atoms): 23 s on one H200.", "HISS in our DFT code: both charges' relaxations, the points of both curves, and the searches for lower electronic states (144 atoms): 415 s on one H100.", "HISS relaxation of the perfect supercell, and band edges in the primitive cell, in our DFT code (144 atoms): 46 s on one H200.", "r²SCAN in our DFT code: both charges' relaxations, the points of both curves, and the searches for lower electronic states (144 atoms): 1,787 s on 32 vCPUs (Intel Xeon).", "r²SCAN relaxation of the perfect supercell, and band edges in the primitive cell, in our DFT code (144 atoms): 34 s on 32 vCPUs (AMD EPYC)."]}